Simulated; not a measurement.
{"formula": "Ni2Pd", "space_group": "Immm", "property": "shifts of the vibrations at Γ with pressure", "method": {"name": "harmonic modes at Γ, from force constants by displacements in r²SCAN, in cells with 2% less and more volume, with the shape and atoms relaxed, in the same magnetic order", "program": "The DFT code, with our own scripts for the modes and their slopes", "known_error": "In our only test on a metal, Sb, the slope was nearly twice the measured one, while in 14 insulators without moments, half of 62 measured slopes, all under 10 cm⁻¹ per GPa, were met within 0.4."}, "notes": ["A Grüneisen parameter is −d ln ν/d ln V, and a slope is that times the frequency over the bulk modulus, both at zero pressure and 0 K.", "A line whose frequency is imaginary or zero is given no shift.", "In our tests, two codes' Grüneisen parameters differed by up to 0.15 for lines above 170 cm⁻¹, and mostly by up to 0.4 for those from 90 to 150, and none under 90 was compared. For a line near 90 cm⁻¹ that pressure softens fast, they were −5.9 and −4.4.", "A negative frequency is an imaginary one.", "The k-points can move a metal's low modes far: in our tests a denser mesh raised one by half in one metal, and made a large imaginary one real in another.", "Wavevectors q are in the reciprocal axes of the conventional cell.", "The remaining notes are on the crystal's structure and ground state.", "r²SCAN can give a metal moments that are too large, or that the real one lacks, and can choose the wrong order."], "caution": "Some of these results are doubtful; see the notes after them.", "structure": {"cell": {"a": 2.626, "b": 3.529, "c": 7.862}, "sites": [["Ni", "4i", 0, 0, 0.3257], ["Pd", "2a", 0, 0, 0]], "relaxed_in": "r²SCAN", "starting_structure": "a calculated one from the Alexandria database"}, "values": {"highest_mode_slope_cm-1_per_GPa": null, "highest_mode_gruneisen_parameter": null, "least_gruneisen_parameter_of_modes_from_50_cm-1": null, "modes": [{"frequency_cm-1": -249, "symmetry": "B3g", "allowed_in": "Raman", "gruneisen_parameter": null, "slope_cm-1_per_GPa": null, "kinetic_energy_and_motion": "Ni 100%"}, {"frequency_cm-1": 147, "symmetry": "B3u", "allowed_in": "infrared", "gruneisen_parameter": null, "slope_cm-1_per_GPa": null, "kinetic_energy_and_motion": "Pd 52%, Ni 48%"}, {"frequency_cm-1": 184, "symmetry": "B2g", "allowed_in": "Raman", "gruneisen_parameter": null, "slope_cm-1_per_GPa": null, "kinetic_energy_and_motion": "Ni 100%"}, {"frequency_cm-1": 200, "symmetry": "B2u", "allowed_in": "infrared", "gruneisen_parameter": null, "slope_cm-1_per_GPa": null, "kinetic_energy_and_motion": "Pd 52%, Ni 48%"}, {"frequency_cm-1": 211, "symmetry": "B1u", "allowed_in": "infrared", "gruneisen_parameter": null, "slope_cm-1_per_GPa": null, "kinetic_energy_and_motion": "Pd 52%, Ni 48%"}, {"frequency_cm-1": 215, "symmetry": "Ag", "allowed_in": "Raman", "gruneisen_parameter": null, "slope_cm-1_per_GPa": null, "kinetic_energy_and_motion": "Ni 100%"}], "bulk_modulus_GPa": 199, "percent_change_of_axes_for_1_percent_of_volume": {"a": 0.32, "b": 0.35, "c": 0.34}}, "ground_state": {"method": "r²SCAN", "program": "dft", "energy_above_hull_meV_per_atom": 55, "magnetic_order": "ferromagnetic"}, "notes_on_the_results": {"notes": ["In frozen waves, with the same functional and other k-points, the mode nearest to the one at 249i cm⁻¹ lies at 106, so that frequency is doubtful.", "If it's really a metal, free electrons largely hide the infrared lines.", "Unless it comes from the unevenness of this run's forces, an imaginary frequency means that in r²SCAN the crystal would distort along that vibration. Moving the atoms along the vibration at 249i cm⁻¹ would lower the space group to C2/m.", "No shift counts as a value, since the structure comes out unstable.", "In at least one of the cells the forces are far from proportional to the displacements, so these figures are rough.", "Its harmonic spectrum, by frozen waves, has a mode of 228i cm⁻¹ at q = (1/2, 0, 0). Harmonic force constants are symmetric, but those from this crystal's frozen waves depart from that by up to 2.1 eV/Å², where under 0.01 is usual. So the waves' forces are unsound, perhaps because the electrons didn't keep one state as the atoms moved, and they don't show whether the crystal would distort. The same may have spoilt the numbers here. r²SCAN can invent an imaginary mode in a magnetic metal: in our test it gave a stable ferromagnet (hcp Co) a large one, in two programs.", "The remaining notes are on the crystal's structure and ground state.", "Another structure of this formula, one from Alexandria in space group I4/mmm, lies 9 meV per atom below the crystal."]}, "run_times": {"this_property": ["r²SCAN relaxation in a fixed cell, 8 runs (3 atoms, 6,000 k-points, spin-polarised): from 17 s (1 step) to 31 s (2 steps) on 16 vCPUs (AMD EPYC), summing to 2.9 min.", "r²SCAN finite-difference Γ-point phonons with their ground state, 3 runs (3 atoms, 6,000 k-points, spin-polarised): 9.4 to 49 min each on 16 vCPUs (Intel Xeon), summing to 1.8 h.", "Together these used 29 vCPU-hours."]}}